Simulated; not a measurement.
{"material": "I4/mcm Ta₂B(001) on P4/mmm CoPt(001)", "family": "joints between two conductors", "design": {"substrate": "CoPt", "film": "Ta2B", "fit": 1}, "method": "One abrupt interface between two stoichiometric slabs in vacuum, at 0 K, with the film strained to the substrate. Indices are on the axes of each space group's standard setting. Each crystal was relaxed beforehand in r²SCAN+rVV10 in VASP. The learned potential PET-MAD ranked its faces and endings, and with D3 chose the arrangement, and but for magnetic metals and some other magnets set the film's thinning and inner displacements and each slab's far face, which DFT holds as they are. r²SCAN+rVV10 in our DFT code (PAW, 480 eV, dipole correction) relaxed up to 6 Å on each side of the interface, and the same atoms of each slab alone, for up to three pairs of endings. The values are those of the pair with the highest work of separation less the cost of its two cuts, which is the potential's less what the bare slabs gain in DFT.", "check_against_measurements": {"summary": "The works were compared with published values for 30 pairs. The 6 pairs of solid elements, whose values rest on estimated surface energies, were 0.27 J/m² off (root mean square), but the 24 of a metal on a carbide, nitride or boride, mostly measured as liquid drops and then raised by 28% (the median by which the solid metals' calculated surface energies exceed their liquids' measured surface tensions), were 1.3 J/m² too high on average, and their differences hardly beat predicting none (1.15 against 1.26 J/m²). The work functions of 41 faces, nearly all of elements, were 0.31 eV off, and 0.11 eV too low on average. Works between other compounds, and the distance, are unchecked. About a fifth of the library was added after this comparison: most of its magnets, ordered alloys and semimetals, every crystal of over 24 atoms, and those with Pr, Nd or a noble gas.", "properties": {"work of separation": {"bar": "missed, with an error in a change of 1.18 J/m², against a bar of 0.45 and 1.44 for predicting no change", "least_change_taken_as_resolved": "1.45 J/m²"}, "contact potential": {"bar": "missed, with an error in a change of 0.41 eV, against a bar of 0.30 and 0.82 for predicting no change", "least_change_taken_as_resolved": "0.45 eV"}}}, "warnings": ["Nothing tests how far the two crystals would react in time, or whether this interface could be grown. Other faces, endings or oxygen contents can give very different values."], "substrate": {"formula": "CoPt", "space_group": "P4/mmm", "lattice_lengths_A": [2.672, 2.672, 3.711], "face": "(001)", "cells_in_the_ending": 1, "outer_planes_before_relaxing": "Pt, Co at 1.9 Å", "on_the_relaxed_bare_face": "each element's outermost atom lies at a depth of 0.0 Å for Pt and 1.8 Å for Co", "bare_work_function_eV": 5.23}, "film": {"formula": "Ta2B", "space_group": "I4/mcm", "lattice_lengths_A": [5.768, 5.768, 4.861], "face": "(001)", "cells_in_the_ending": 1, "outer_planes_before_relaxing": "Ta₄, B₂ at 1.2 Å, Ta₄ at 2.4 Å", "on_the_relaxed_bare_face": "each element's outermost atom lies at a depth of 0.0 Å for Ta and 1.1 Å for B", "note": "The lattice lengths are the unstrained crystal's, and the bare levels the strained film's.", "bare_work_function_eV": 4.86}, "fit": "1 cell of Ta₂B(001) on 5 of CoPt(001), with [100] along [120], in 35.7 Å² and 70 atoms; the film is strained by +3.6% and +3.6% in the plane and −2.6% along its normal", "values": {"work_of_separation_J_per_m2": 6.09, "shortest_distance_across_A": 2.69, "contact_potential_eV": -0.37}, "standard_errors": {"work_of_separation_J_per_m2": 0.23, "contact_potential_eV": 0.37, "shortest_distance_across_A": 0.07}, "definitions": {"work_of_separation_J_per_m2": "The energy to part the interface into two relaxed slabs, with the film still strained.", "shortest_distance_across_A": "The shortest distance between an atom of the substrate and one of the film.", "contact_potential_eV": "The film's work function less the substrate's, on the bare faces that join.", "standard_errors": "Rough allowances for tied endings, a field in a slab, charge in r²SCAN's bands or a semimetal's gap on the k-mesh. They aren't statistical, and leave out the method's own error."}, "search": ["the learned potential PET-MAD, with D3's dispersion, relaxed 64 placings of 6 pairs of endings, and has a work of separation of 6.72 J/m² for this one", "CoPt ends, before relaxing and in one cell of its face, in Pt, Co at 1.9 Å", "Ta₂B ends, before relaxing and in one cell of its face, in Ta₄, B₂ at 1.2 Å, Ta₄ at 2.4 Å", "the potential has no spin, and was given Ni in place of Co", "in the search, ferromagnetic CoPt kept its bulk's structure throughout"], "other_endings": ["in the same DFT with CoPt ending in Co, Pt at 1.9 Å and Ta₂B ending in B, Ta₄ at 1.2 Å, B₂ at 2.4 Å (the cut goes through a plane of B₂, and leaves it partly filled, with B), which ranks 0.27 J/m² behind: contact potential +0.61 eV and work of separation 5.96 J/m², with a bare work function of 4.49 eV for CoPt, a bare work function of 5.11 eV for Ta₂B and B–Co nearest across (its joined cell's furthest atom, of B, moved 0.31 Å)", "in the same DFT with CoPt ending in Co, Pt at 1.9 Å, which ranks 0.54 J/m² behind: contact potential +0.36 eV and work of separation 5.64 J/m², with a bare work function of 4.49 eV for CoPt and Ta–Co nearest across (its joined cell's furthest atom, of Co, moved 0.24 Å)", "another pair of endings ties with the first, in this ranking or in the potential's alone, so its values could have come first"], "bonding": "shortest distance across 2.69 Å (Ta–Pt, the film's atom first); contacts within 1.17 times their covalent radii and 0.7 Å of both atoms' shortest: Ta–Pt 44.8 per nm² at 2.69–3.11 Å", "structure": {"cell_A": [[2.672, 5.344, 0.0], [-5.344, 2.672, 0.0], [0.0, 0.0, 38.4]], "symbols": "Co Pt Co Pt Co Pt Co Pt Co Pt Co Pt Co Pt Co Pt Co Pt Co Pt Co Pt Co Pt Co Pt Co Pt Co Pt Co Pt Co Pt Co Pt Co Pt Co Pt B B Ta Ta Ta Ta B B Ta Ta Ta Ta B B Ta Ta Ta Ta B B Ta Ta Ta Ta B B Ta Ta Ta Ta", "substrate_atoms": 40, "positions_from_the_learned_potential_A": [[-2.67, 2.67, 6.65], [-1.34, 4.01, 8.5], [-2.67, 2.67, 10.36], [-1.34, 4.01, 12.21], [-2.67, 2.67, 14.07], [-1.34, 4.01, 15.92], [-2.67, 2.67, 17.78], [-1.34, 4.01, 19.63], [-2.67, 5.34, 6.65], [-1.34, 6.68, 8.5], [-2.67, 5.34, 10.36], [-1.34, 6.68, 12.21], [-2.67, 5.34, 14.07], [-1.34, 6.68, 15.92], [-2.67, 5.34, 17.78], [-1.34, 6.68, 19.63], [0.0, 0.0, 6.65], [-4.01, 4.01, 8.5], [0.0, 0.0, 10.36], [-4.01, 4.01, 12.21], [0.0, 0.0, 14.07], [-4.01, 4.01, 15.92], [0.0, 0.0, 17.78], [-4.01, 4.01, 19.63], [-0.0, 2.67, 6.65], [1.34, 4.01, 8.5], [-0.0, 2.67, 10.36], [1.34, 4.01, 12.21], [-0.0, 2.67, 14.07], [1.34, 4.01, 15.92], [-0.0, 2.67, 17.78], [1.34, 4.01, 19.63], [-0.0, 5.34, 6.65], [-1.34, 1.34, 8.5], [-0.0, 5.34, 10.36], [-1.34, 1.34, 12.21], [-0.0, 5.34, 14.07], [-1.34, 1.34, 15.92], [-0.0, 5.34, 17.78], [-1.34, 1.34, 19.63], [-4.0, 4.0, 31.75], [0.01, 5.34, 31.75], [2.22, 5.37, 31.16], [-2.21, 5.31, 31.16], [-2.69, 2.22, 31.15], [0.04, 3.13, 31.16], [0.0, 5.34, 29.94], [-4.0, 4.01, 29.94], [-1.78, 4.0, 28.78], [-0.89, 1.34, 28.78], [1.35, 3.56, 28.78], [-1.34, 7.12, 28.78], [-4.0, 4.0, 27.6], [0.0, 5.34, 27.6], [2.23, 5.34, 26.41], [-2.22, 5.35, 26.41], [-2.66, 2.22, 26.41], [-0.0, 3.12, 26.41], [0.0, 5.34, 25.08], [-4.0, 4.0, 25.13], [-1.78, 3.98, 24.05], [-0.89, 1.36, 24.05], [1.37, 3.56, 24.05], [-1.36, 7.12, 24.05], [-4.0, 4.01, 23.04], [0.0, 5.34, 23.04], [2.28, 5.39, 21.71], [-2.27, 5.3, 21.71], [-2.71, 2.27, 21.71], [0.05, 3.07, 21.71]], "relaxed_positions_A": [[-2.67, 2.67, 6.65], [-1.34, 4.01, 8.5], [-2.67, 2.67, 10.36], [-1.34, 4.01, 12.21], [-2.67, 2.67, 14.07], [-1.33, 4.0, 15.93], [-2.73, 2.74, 17.76], [-1.33, 4.01, 19.55], [-2.67, 5.34, 6.65], [-1.34, 6.68, 8.5], [-2.67, 5.34, 10.36], [-1.34, 6.68, 12.21], [-2.67, 5.34, 14.07], [-1.34, 6.68, 15.93], [-2.73, 5.29, 17.76], [-1.33, 6.68, 19.55], [0.0, 0.0, 6.65], [-4.01, 4.01, 8.5], [0.0, 0.0, 10.36], [-4.01, 4.01, 12.21], [0.0, 0.0, 14.07], [-4.01, 4.01, 15.88], [0.06, 0.06, 17.76], [-4.01, 4.01, 20.02], [0.0, 2.67, 6.65], [1.34, 4.01, 8.5], [0.0, 2.67, 10.36], [1.34, 4.01, 12.21], [0.0, 2.67, 14.07], [1.34, 4.01, 15.93], [0.06, 2.61, 17.76], [1.34, 4.01, 19.55], [0.0, 5.34, 6.65], [-1.34, 1.34, 8.5], [0.0, 5.34, 10.36], [-1.34, 1.34, 12.21], [0.0, 5.34, 14.07], [-1.34, 1.34, 15.93], [0.0, 5.34, 17.76], [-1.33, 1.33, 19.55], [-4.0, 4.0, 31.82], [0.0, 5.34, 31.82], [2.22, 5.37, 31.22], [-2.21, 5.32, 31.22], [-2.7, 2.22, 31.22], [0.03, 3.13, 31.22], [0.0, 5.34, 30.0], [-4.01, 4.01, 30.0], [-1.78, 4.0, 28.84], [-0.89, 1.34, 28.84], [1.34, 3.56, 28.85], [-1.34, 7.12, 28.84], [-4.01, 4.01, 27.66], [0.0, 5.34, 27.66], [2.23, 5.34, 26.47], [-2.23, 5.35, 26.47], [-2.67, 2.23, 26.47], [-0.0, 3.11, 26.47], [0.0, 5.34, 25.2], [-4.01, 4.01, 25.19], [-1.78, 3.99, 24.09], [-0.89, 1.35, 24.09], [1.35, 3.56, 24.09], [-1.35, 7.13, 24.09], [-4.01, 4.01, 23.02], [0.0, 5.34, 22.92], [2.23, 5.35, 21.72], [-2.23, 5.33, 21.72], [-2.68, 2.23, 21.72], [0.01, 3.11, 21.72]], "largest_force_eV_per_A": 0.053}, "run_times": ["structure search with the learned potential PET-MAD and D3 (70 atoms): 160 s on 16 vCPUs (AMD EPYC).", "r²SCAN+rVV10 relaxation of a slab in our DFT code, 7 runs (30 to 70 atoms): 47 to 1,445 s each on 16 vCPUs (AMD EPYC, Intel Xeon).", "r²SCAN+rVV10 single point of a slab in our DFT code, 7 runs (30 to 70 atoms): 30 to 709 s each on 16 vCPUs (AMD EPYC, Intel Xeon)."]}